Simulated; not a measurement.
{"formula": "MnSbPoO6", "space_group": "Cc", "property": "electric field gradients and quadrupole couplings", "method": {"name": "r²SCAN+U (U = 1.7 eV on Mn)", "program": "dft", "known_error": "In our tests on 74 crystals, none a known magnet or with a U, 83 quadrupole couplings lay typically 10% from the measured ones, but small ones can be far off, and in four salts with nearly degenerate d orbitals Fe's Mössbauer splittings were mostly 1.6 to 3 times too large."}, "notes": ["The gradients are for atoms at rest. Vzz is the tensor's principal value of largest size. A coupling is the size of eQVzz/h, for the isotope's tabulated quadrupole moment Q (Stone, IAEA, INDC(NDS)-0833, 2021). A site's number counts its element's sites in the structure's order.", "Spin–orbit coupling is left out, which can move the gradients at and beside Sb and Po. In our tests it moved some heavy elements' by next to nothing, and Bi's in Bi₂Se₃ by over half.", "We haven't compared a gradient at Po with measurement, so the known error doesn't cover it.", "The gradients are those of the magnetic state, whose order, uneven filling of the orbitals or slight distortion can give a site a gradient or an asymmetry that the structure's symmetry forbids. Where it makes a site's atoms differ, the largest is given. An NQR line leaves out the hyperfine field of that order, which would split it.", "The remaining notes are on the crystal's structure and ground state.", "Nearly all the compounds of Po from which the hull is built are copies of like elements' compounds, so a missing competing phase is likelier than usual.", "Without spin–orbit coupling, the gap in r²SCAN+U of a compound of Pb, Bi or Po can be far wider than the real one, as it is in PbTe and Bi₂Te₃.", "With spin–orbit coupling a gap in r²SCAN+U is usually too narrow, so it needn't be nearer the real one than the gap without.", "r²SCAN+U can choose the wrong magnetic order, or give one to a crystal that really has none.", "With a U, an order of the d orbitals can distort a crystal far more than it really does."], "caution": "The crystal's structure or ground state is in some doubt; see the notes after the results.", "structure": {"cell": {"a": 5.169, "b": 9.152, "c": 9.561, "beta": 91.11}, "sites": [["Mn", "4a", 0, 0.1642, 0], ["Sb", "4a", 0.0003, 0.1666, 0.5002], ["Po", "4a", 0.483, 0.0038, 0.2502], ["O", "4a", 0.1479, 0.0134, 0.3757], ["O", "4a", 0.1709, 0.3126, 0.8926], ["O", "4a", 0.1756, 0.321, 0.3927], ["O", "4a", 0.311, 0.1671, 0.6237], ["O", "4a", 0.3209, 0.1785, 0.1143], ["O", "4a", 0.3614, 0.4973, 0.6025]], "relaxed_in": "r²SCAN+U (U = 1.7 eV on Mn)", "starting_structure": "a guess, made by putting other elements into another crystal's structure, with its cell estimated from like compounds, by learned potentials and a fit to DFT's volumes"}, "values": {"sites": {"Mn": {"Vzz_1e21_V_per_m2": -3.77, "asymmetry": 0.72, "isotope": "55Mn", "quadrupole_coupling_size_MHz": 30.1, "highest_NQR_line_MHz": 8.33}, "Sb": {"Vzz_1e21_V_per_m2": 7.9, "asymmetry": 0.25, "Vzz_axis": "at 73° to its shortest bond (to O)", "isotope": "121Sb", "quadrupole_coupling_size_MHz": 104, "highest_NQR_line_MHz": 30.7}, "Po": {"Vzz_1e21_V_per_m2": 16.6, "asymmetry": 0.54}, "O1": {"Vzz_1e21_V_per_m2": 10.2, "asymmetry": 0.73, "isotope": "17O", "quadrupole_coupling_size_MHz": 6.31, "highest_NQR_line_MHz": 1.75}, "O2": {"Vzz_1e21_V_per_m2": -9.57, "asymmetry": 0.43, "isotope": "17O", "quadrupole_coupling_size_MHz": 5.92, "highest_NQR_line_MHz": 1.72}, "O3": {"Vzz_1e21_V_per_m2": -10.1, "asymmetry": 0.5, "isotope": "17O", "quadrupole_coupling_size_MHz": 6.26, "highest_NQR_line_MHz": 1.8}, "O4": {"Vzz_1e21_V_per_m2": 9.99, "asymmetry": 0.79, "isotope": "17O", "quadrupole_coupling_size_MHz": 6.19, "highest_NQR_line_MHz": 1.69}, "O5": {"Vzz_1e21_V_per_m2": -9.75, "asymmetry": 0.58, "isotope": "17O", "quadrupole_coupling_size_MHz": 6.04, "highest_NQR_line_MHz": 1.71}, "O6": {"Vzz_1e21_V_per_m2": -10.2, "asymmetry": 0.44, "isotope": "17O", "quadrupole_coupling_size_MHz": 6.29, "highest_NQR_line_MHz": 1.82}}}, "ground_state": {"method": "r²SCAN+U", "program": "dft", "energy_above_hull_meV_per_atom": 25, "magnetic_order": "ferromagnetic"}, "notes_on_the_results": {"notes": ["By Löwdin's projections, Sb's p orbital along the axis of Vzz holds 0.59 electrons, and the two across it 0.60 each on average. These counts move charge from anions to cations, so they compare only between sites with like neighbours, and to about 0.03 electron. In our tests an imbalance of under 0.2 electron followed the gradient poorly.", "The remaining notes are on the crystal's structure and ground state.", "The crystal's relaxation began in space group P-31c with 18 atoms in the primitive cell, and didn't keep that symmetry.", "The electrons with a U may settle in several states, and this is the lowest that a search found in this cell."]}, "run_times": {"this_property": ["r²SCAN+U single point with electric field gradients (18 atoms, 160 k-points, spin-polarised): 56 s on 16 vCPUs (Intel Xeon).", "r²SCAN+U single point (18 atoms, 160 k-points, spin-polarised): 65 s on 16 vCPUs (Intel Xeon).", "Together these used 32 vCPU-minutes."]}}